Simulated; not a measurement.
{"formula": "Y2NpN4", "space_group": "Pbam", "property": "electric field gradients and quadrupole couplings", "method": {"name": "r²SCAN", "program": "dft", "known_error": "In our tests on 74 crystals, none a known magnet or with a U, 83 quadrupole couplings lay typically 10% from the measured ones, but small ones can be far off, and in four salts with nearly degenerate d orbitals Fe's Mössbauer splittings were mostly 1.6 to 3 times too large."}, "notes": ["The gradients are for atoms at rest. Vzz is the tensor's principal value of largest size. A coupling is the size of eQVzz/h, for the isotope's tabulated quadrupole moment Q (Stone, IAEA, INDC(NDS)-0833, 2021). A site's number counts its element's sites in the structure's order.", "Spin–orbit coupling is left out, which can move the gradients at and beside Np. In our tests it moved some heavy elements' by next to nothing, and Bi's in Bi₂Se₃ by over half.", "The gradients are those of the magnetic state, whose order, uneven filling of the orbitals or slight distortion can give a site a gradient or an asymmetry that the structure's symmetry forbids. Where it makes a site's atoms differ, the largest is given. An NQR line leaves out the hyperfine field of that order, which would split it.", "The remaining notes are on the crystal's structure and ground state.", "A partly filled 5f shell has several states in r²SCAN, and a calculation can end in one that is up to 0.1 eV per atom above the lowest, with another gap and another ranking of the magnetic orders.", "The ground state's moments on neptunium are the spins alone, without the orbital moments that spin–orbit coupling brings. The real moments on neptunium, and their order, may be quite different, or they may vanish.", "r²SCAN puts the filled 5f levels of neptunium too high and the empty ones too low, so the real gap may be much wider than r²SCAN's.", "With spin–orbit coupling a gap in r²SCAN is usually too narrow, so it needn't be nearer the real one than the gap without.", "r²SCAN can choose the wrong magnetic order, or give one to a crystal that really has none."], "values": {"sites": {"Y": {"Vzz_1e21_V_per_m2": -5.51, "asymmetry": 0.08}, "Np": {"Vzz_1e21_V_per_m2": null}, "N1": {"Vzz_1e21_V_per_m2": -0.69, "asymmetry": 0.1, "Vzz_axis": "at 56° to its shortest bond (to Np)", "isotope": "14N", "quadrupole_coupling_size_MHz": 0.342, "highest_NQR_line_MHz": 0.265}, "N2": {"Vzz_1e21_V_per_m2": 0.2, "asymmetry": 0.61, "Vzz_axis": "at 81° to its shortest bond (to Np)", "isotope": "14N", "quadrupole_coupling_size_MHz": 0.101, "highest_NQR_line_MHz": 0.091}}}, "structure": {"cell": {"a": 5.808, "b": 9.597, "c": 3.519}, "sites": [["Y", "4g", 0.0694, 0.3219, 0], ["Np", "2b", 0, 0, 0.5], ["N", "4g", 0.2307, 0.0473, 0], ["N", "4h", 0.1393, 0.807, 0.5]], "relaxed_in": "r²SCAN", "starting_structure": "a calculated one from the Alexandria database"}, "ground_state": {"method": "r²SCAN", "program": "dft", "energy_above_hull_meV_per_atom": 0, "magnetic_order": "antiferromagnetic"}, "notes_on_the_results": {"notes": ["In 10²¹ V/m², Vzz comes out as −58.6 (asymmetry 0.50) at Np. That isn't given as a value, since the f shell may be partly filled, and this calculation can't be relied on for which of its orbitals are filled.", "By Löwdin's projections, N1's p orbital along the axis of Vzz holds 1.35 electrons, and the two across it 1.34 each on average; N2's p orbital along the axis of Vzz holds 1.38 electrons, and the two across it 1.34 each on average. These counts move charge from anions to cations, so they compare only between sites with like neighbours, and to about 0.03 electron. In our tests an imbalance of under 0.2 electron followed the gradient poorly."]}, "run_times": {"this_property": ["r²SCAN single point with electric field gradients (28 atoms, 96 k-points, spin-polarised): 17 s on 16 vCPUs (AMD EPYC).", "r²SCAN single point (28 atoms, 96 k-points, spin-polarised): 20 s on 16 vCPUs (AMD EPYC).", "Together these used 9.9 vCPU-minutes."]}}